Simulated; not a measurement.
{"formula": "PNH2F2", "space_group": "P2_1/c", "property": "orbital make-up of the electronic states", "method": {"name": "r²SCAN+rVV10, with Löwdin's projections of the states", "program": "our DFT code", "known_error": "In our tests on 61 crystals, our DFT code and VASP agreed within 0.05 eV on a centre and 1 point on a share nine times in ten, but another choice of orbitals often changes a share by 10 to 60% of itself, and typically moves a centre by 0.1 eV, or by 0.3 for an early metal's d and 0.7 for a metal's p."}, "notes": ["Our DFT code projects the states on free atoms' orbitals, made orthogonal by Löwdin's method, and our own script averages over energy, so counts and shares are approximate.", "A shell's centre is the mean energy of the middle 80% of its filled states, over all its element's atoms, and its marks are the means around their 10% and 90% points. Its count includes its share of the bonds, so a formally empty shell has one too.", "What a shell has below the lowest energy that is counted, as in the 2s bands of N, O and F, is left out, so its count can be short.", "Energies are from the valence-band top, and states are counted down to −12 eV. A shell may have gaps between its marks, so its centre is a mean and needn't be a level. Weight in a distant band can pull a mark far out, and the centre too.", "The shares of the highest filled and the lowest empty state are means over any states that are degenerate with them. Those within 0.3 eV can differ, since a flatter band nearby can outweigh that state.", "The rest of the states lies in shells that aren't named, such as most elements' outer s, or in no orbital, as between the atoms.", "The remaining notes are on the crystal's structure and ground state.", "In a crystal of molecules, the gap in r²SCAN+rVV10 was typically 35 to 45% narrower than by G₀W₀ in our tests."], "values": {"filled_shells": {"P 3p": {"electrons_per_atom": 1.8, "centre_eV": -3.8, "lower_mark_eV": -7.3, "upper_mark_eV": -0.4}, "N 2p": {"electrons_per_atom": 4.4, "centre_eV": -4.59, "lower_mark_eV": -8.2, "upper_mark_eV": -1.0}, "H 1s": {"electrons_per_atom": 0.5, "centre_eV": -6.82, "lower_mark_eV": -9.0, "upper_mark_eV": -3.4}, "F 2p": {"electrons_per_atom": 5.5, "centre_eV": -5.39, "lower_mark_eV": -8.2, "upper_mark_eV": -3.4}}, "shares_within_0.3_eV_of_the_valence_band_top_percent": {"P 3p": 37, "F 2p": 16, "N 2p": 13, "H 1s": 2, "the rest": 32}, "shares_within_0.3_eV_of_the_conduction_band_bottom_percent": {"P 3p": 64, "F 2p": 9, "N 2p": 6, "H 1s": 3, "the rest": 18}, "shares_of_the_highest_filled_state_percent": {"P 3p": 38, "F 2p": 15, "N 2p": 13, "H 1s": 1, "the rest": 32}, "shares_of_the_lowest_empty_state_percent": {"P 3p": 65, "F 2p": 9, "N 2p": 4, "H 1s": 3, "the rest": 19}}, "structure": {"cell": {"a": 5.133, "b": 12.223, "c": 4.73, "beta": 114.42}, "sites": [["P", "4e", 0.221, 0.0848, 0.3621], ["N", "4e", 0.0659, 0.6629, 0.2647], ["H", "4e", 0.0817, 0.7265, 0.4116], ["H", "4e", 0.255, 0.6243, 0.3178], ["F", "4e", 0.3055, 0.0846, 0.0665], ["F", "4e", 0.4551, 0.1755, 0.5447]], "relaxed_in": "r²SCAN+rVV10", "starting_structure": "a measured one from the Crystallography Open Database"}, "ground_state": {"method": "r²SCAN+rVV10", "program": "our DFT code", "energy_above_hull_meV_per_atom": 130, "magnetic_order": "none"}, "notes_on_the_results": {"notes": ["The remaining notes are on the crystal's structure and ground state.", "Its volume ends 9% smaller than in the measured structure from which it began. The calculation leaves out thermal and zero-point expansion."]}, "run_times": {"this_property": ["Our DFT code, r²SCAN+rVV10 single point with density of states (24 atoms, 108 k-points, 780-point k-mesh for the density of states): 25 s on 16 vCPUs (AMD EPYC)."]}}